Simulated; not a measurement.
{"formula": "La2PdAu3Ge4", "space_group": "P-4m2", "property": "Bader charges", "method": {"name": "r²SCAN, with Bader's analysis of the density", "program": "our DFT code", "known_error": "In our tests on over 100 crystals, our DFT code's and VASP's mean charges of an element differed by 0.01 e in the median, and by about 0.3 e at most, in perchlorates, where our DFT code's match a calculation with all the electrons."}, "notes": ["Sites are numbered by element in the order of the structure's list, and are given only where an element's atoms differ by 0.05 e or more.", "A Bader charge is not an oxidation state: in a salt it's usually smaller, and in an alloy it also counts how the atoms share the space.", "Our own script averages the atoms' charges, and gives any maximum of the density on a bond between two like atoms of a non-metal or metalloid to those atoms.", "Electrons between the atoms, as in an electride, count as an atom's unless the density has a maximum there.", "The values leave out spin–orbit coupling."], "structure": {"cell": {"a": 4.445, "c": 10.468}, "sites": [["La", "2g", 0, 0.5, 0.2443], ["Pd", "1a", 0, 0, 0], ["Au", "1b", 0.5, 0.5, 0], ["Au", "2g", 0, 0.5, 0.6312], ["Ge", "1c", 0.5, 0.5, 0.5], ["Ge", "1d", 0, 0, 0.5], ["Ge", "2g", 0, 0.5, 0.8728]], "relaxed_in": "r²SCAN", "starting_structure": "a calculated one from the Alexandria database"}, "values": {"mean_charges_e": {"La": 1.65, "Pd": -0.59, "Au": -0.97, "Ge": 0.05}, "charges_of_unlike_sites_e": {"Au1": -0.83, "Au2": -1.04, "Ge1": 0.11, "Ge2": 0.11, "Ge3": -0.01}, "mean_basin_volumes_Å3": {"La": 22.2, "Pd": 20.0, "Au": 23.7, "Ge": 17.8}}, "ground_state": {"method": "r²SCAN", "program": "our DFT code", "energy_above_hull_meV_per_atom": 18, "magnetic_order": "none"}, "run_times": {"this_property": ["Our DFT code, r²SCAN single point with Bader charges (10 atoms, 432 k-points): 71 s on 4 vCPUs (AMD EPYC)."]}}